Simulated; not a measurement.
{"formula": "InVF6", "space_group": "R-3", "property": "magnetocrystalline anisotropy and orbital moments", "method": {"name": "r²SCAN with spin–orbit coupling, in the projected form, by second variation", "program": "dft", "known_error": "Our tests hardly cover such a crystal, and so don't give its error. r²SCAN has no unique form for spins that can tilt. On 60 random magnets with small cells, in the DFT code but with older PAW data and coarser k-meshes, the spin–orbit part in its multicollinear form, which we trust less, differed from the projected form's by a median of 21%, and had the other sign for 6. In the projected form, second variation came within 10% of self-consistent runs for 56 of the 58 of those that had both."}, "notes": ["These values belong to the calculated collinear order, which may well not be the real one, and another order would have others.", "The anisotropy is for 0 K, and includes the dipolar energy. We haven't tested the orbital moments against measurements.", "The remaining notes are on the crystal's structure and ground state.", "In our tests on five chlorides and bromides, the gap in r²SCAN with a U was up to 1.5 eV too narrow. We have tested no fluoride, whose gap may be several eV too narrow.", "r²SCAN+U can choose the wrong magnetic order, or give one to a crystal that really has none."], "caution": "Some of these results are doubtful; see the notes after them.", "values": {"anisotropy_constant_MJ_per_m3": -0.21, "anisotropy_energy_meV_per_magnetic_atom": -0.14, "easy_plane_at_right_angles_to": "c", "direction_is_clear_of_the_known_error": null, "field_that_turns_it_out_of_the_plane_T": 2.4, "spin_magnetisation_T": 0.21, "orbital_moments_μB": {"spins along c": {"V": -0.027}, "spins along a": {"V": -0.038}}}, "structure": {"cell": {"a": 5.184, "c": 13.989}, "sites": [["In", "3a", 0, 0, 0], ["V", "3b", 0, 0, 0.5], ["F", "18f", 0.0454, 0.3475, 0.0859]], "relaxed_in": "r²SCAN+U (U = 1 eV on V)", "starting_structure": "a calculated one from the Open Quantum Materials Database"}, "ground_state": {"method": "r²SCAN+U", "program": "dft", "energy_above_hull_meV_per_atom": 1, "magnetic_order": "ferromagnetic", "kind_of_order_is_decided_in_this_method": false}, "notes_on_the_results": {"notes": ["These values may be far off, even in sign, since it is an insulator whose V has 2 of one spin's d orbitals, and none of the other's, over 80% full.", "Spin–orbit coupling is added to the collinear state by second variation. In r²SCAN the spin moments within atomic spheres are V 1.54 μB. This calculation leaves out the U, so its moments and gap differ from the ground state's. Without spin–orbit coupling, and on a rough k-mesh, the gap is about 1.2 eV.", "The spins come out lying in the plane at right angles to c. Along c they cost 0.142 meV per magnetic atom more, so K = −0.209 MJ/m³. In our tests on insulators semilocal functionals have missed by as much as this K, so which direction is easiest is in some doubt.", "In meV per magnetic atom, the energy along a less that along c is made of −0.140 from spin–orbit coupling in second variation and −0.002 from the dipolar fields between the atoms (without a sample's shape). Half the change in each element's spin–orbit energy is In +0.003, V −0.127, F −0.015. That splits what two elements cause together equally between them, and would add up to the first part if second order were exact.", "Orbital moments are means over a site's atoms, projected on orthogonalised (Löwdin) atomic orbitals, in second variation, and positive where parallel to the atom's spin.", "As a magnet it has no easy axis, and so no magnetic hardness.", "The dipolar part is summed over the spin density of the run without spin–orbit coupling. It leaves out each atom's field on itself, taking an atom to be all the points that lie nearest to it. With touching spheres as the atoms, it would be −0.005 meV per magnetic atom, in place of −0.002.", "In its projected form, r²SCAN sees the spin density only along the direction that is being tested, so a tilt of the spins away from that direction has no exchange field.", "The finest k-mesh has 784 points, with a smearing of 0.05 eV. The directions are compared by their free energies at that smearing. The PAW data and the cutoff, of 627 eV, are the defaults of the DFT code.", "The remaining notes are on the crystal's structure and ground state.", "The magnetic order is undecided, since the lowest states are too close to rank with confidence."]}, "run_times": {"this_property": ["r²SCAN single point (8 atoms, 98 k-points, spin-polarised): 11 s on 4 vCPUs (Intel Xeon).", "NumPy and SciPy, dipolar sum over the spin density: 5 s on 4 vCPUs (Intel Xeon).", "r²SCAN single point with force-theorem magnetic anisotropy, continued from the converged state, 2 runs (8 atoms, 98 k-points, spin-polarised): 28 s and 82 s (784-point k-mesh for the non-self-consistent bands) on 4 vCPUs (Intel Xeon).", "Together these used 8.4 vCPU-minutes."]}}